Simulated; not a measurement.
{"series": "on α-cristobalite SiO₂(101) with 4.9 single silanols per nm²: first SiMe₂(NMe₂)₂ binds at O–H and loses NMe₂ as HNMe₂; and in this step the radical R takes a hydrogen from the grafted group's Me", "what_changes": "the radical R", "about": "These values are gathered from the members' own records, and the series may have further members that aren't given here. A pair of members is compared in the methods that have both. The methods disagree on it if two put it in opposite orders, each by more than any stated margin, and it's otherwise too close to tell if one is within that margin. Signs are counted likewise. A percentage is null where the mean size is within the margin. Agreement between methods doesn't show that they're right.", "quantities": [{"quantity": "the barrier from the lowest earlier minimum on the surface to the saddle, in eV", "methods_and_checks": [{"for": ["H", "NH₂", "OH"], "about": "Plane-wave PAW DFT on slabs in the DFT code, with no zero-point terms. A learned potential proposed the structures, r²SCAN+rVV10 converged them, and any other method is a single point on those. This sort of step hasn't been checked against measurements. Where 17 of our saddles' energies from the gas were set against experiments, mostly for small molecules on silicon and metals, r²SCAN+rVV10 was off by 0.38 eV on average (70% of their mean size), and too low in 16. On the same structures the error was 0.30 eV (55%) in rev-vdW-DF2, 0.28 eV (51%) in RPBE. RPBE has no dispersion term, so can put a state that dispersion binds, as it does a large adsorbed molecule, far too high. The methods' agreement is therefore also counted without it. A value “on a cluster” is a hybrid's on the slab, corrected to the named method on a cluster that is cut from it, and so isn't independent of that hybrid's."}, {"for": ["O"], "about": "Plane-wave PAW DFT on slabs in the DFT code, with no zero-point terms. A learned potential proposed the structures, r²SCAN+rVV10 converged them, and any other method is a single point on those. This sort of step hasn't been checked against measurements. Where 17 of our saddles' energies from the gas were set against experiments, mostly for small molecules on silicon and metals, r²SCAN+rVV10 was off by 0.38 eV on average (70% of their mean size), and too low in 16. On the same structures the error was 0.30 eV (55%) in rev-vdW-DF2, 0.28 eV (51%) in RPBE. RPBE has no dispersion term, so can put a state that dispersion binds, as it does a large adsorbed molecule, far too high. The methods' agreement is therefore also counted without it."}], "members": [{"member": "H", "note": "Its radical was aimed by rule, with no wider search.", "r²SCAN+rVV10": 0.3, "CCSD(T) on a cluster": 0.51, "HSE06-D3(BJ)": 0.42, "ωB97M-V": 0.49}, {"member": "NH₂", "note": "Its own record lists a doubt. Its radical was aimed by rule, with no wider search. It takes a hydrogen bond from an OH neither at the path's start nor at its top saddle.", "r²SCAN+rVV10": 0.36, "CCSD(T) on a cluster": 0.62, "HSE06-D3(BJ)": 0.44, "RPBE": 0.29, "ωB97M-V": 0.6}, {"member": "O", "note": "No path was found."}, {"member": "OH", "note": "A path with no barrier was found."}]}, {"quantity": "the largest rise on the whole way from the reactants to the products, any desorption included, in eV", "methods_and_checks": [{"for": ["H", "NH₂", "OH"], "about": "Plane-wave PAW DFT on slabs in the DFT code, with no zero-point terms. A learned potential proposed the structures, r²SCAN+rVV10 converged them, and any other method is a single point on those. This sort of step hasn't been checked against measurements. Where 17 of our saddles' energies from the gas were set against experiments, mostly for small molecules on silicon and metals, r²SCAN+rVV10 was off by 0.38 eV on average (70% of their mean size), and too low in 16. On the same structures the error was 0.30 eV (55%) in rev-vdW-DF2, 0.28 eV (51%) in RPBE. RPBE has no dispersion term, so can put a state that dispersion binds, as it does a large adsorbed molecule, far too high. The methods' agreement is therefore also counted without it. A value “on a cluster” is a hybrid's on the slab, corrected to the named method on a cluster that is cut from it, and so isn't independent of that hybrid's."}, {"for": ["O"], "about": "Plane-wave PAW DFT on slabs in the DFT code, with no zero-point terms. A learned potential proposed the structures, r²SCAN+rVV10 converged them, and any other method is a single point on those. This sort of step hasn't been checked against measurements. Where 17 of our saddles' energies from the gas were set against experiments, mostly for small molecules on silicon and metals, r²SCAN+rVV10 was off by 0.38 eV on average (70% of their mean size), and too low in 16. On the same structures the error was 0.30 eV (55%) in rev-vdW-DF2, 0.28 eV (51%) in RPBE. RPBE has no dispersion term, so can put a state that dispersion binds, as it does a large adsorbed molecule, far too high. The methods' agreement is therefore also counted without it."}], "members": [{"member": "H", "note": "Its radical was aimed by rule, with no wider search.", "r²SCAN+rVV10": 0.3, "CCSD(T) on a cluster": 0.51, "HSE06-D3(BJ)": 0.42, "RPBE": 0.3, "ωB97M-V": 0.5}, {"member": "NH₂", "note": "Its own record lists a doubt. Its radical was aimed by rule, with no wider search. It takes a hydrogen bond from an OH neither at the path's start nor at its top saddle.", "r²SCAN+rVV10": 0.36, "CCSD(T) on a cluster": 0.62, "HSE06-D3(BJ)": 0.44, "RPBE": 0.29, "ωB97M-V": 0.6}, {"member": "O", "note": "No path was found."}, {"member": "OH", "note": "No saddle was found. Its radical was aimed by rule, with no wider search.", "r²SCAN+rVV10": 0.17, "CCSD(T) on a cluster": 0.13, "HSE06-D3(BJ)": 0.14, "RPBE": 0.0, "ωB97M-V": 0.14}]}, {"quantity": "the saddle's energy from the gas, in eV", "methods_and_checks": [{"for": ["H", "NH₂", "OH"], "about": "Plane-wave PAW DFT on slabs in the DFT code, with no zero-point terms. A learned potential proposed the structures, r²SCAN+rVV10 converged them, and any other method is a single point on those. This sort of step hasn't been checked against measurements. Where 17 of our saddles' energies from the gas were set against experiments, mostly for small molecules on silicon and metals, r²SCAN+rVV10 was off by 0.38 eV on average (70% of their mean size), and too low in 16. On the same structures the error was 0.30 eV (55%) in rev-vdW-DF2, 0.28 eV (51%) in RPBE. RPBE has no dispersion term, so can put a state that dispersion binds, as it does a large adsorbed molecule, far too high. The methods' agreement is therefore also counted without it. A value “on a cluster” is a hybrid's on the slab, corrected to the named method on a cluster that is cut from it, and so isn't independent of that hybrid's."}, {"for": ["O"], "about": "Plane-wave PAW DFT on slabs in the DFT code, with no zero-point terms. A learned potential proposed the structures, r²SCAN+rVV10 converged them, and any other method is a single point on those. This sort of step hasn't been checked against measurements. Where 17 of our saddles' energies from the gas were set against experiments, mostly for small molecules on silicon and metals, r²SCAN+rVV10 was off by 0.38 eV on average (70% of their mean size), and too low in 16. On the same structures the error was 0.30 eV (55%) in rev-vdW-DF2, 0.28 eV (51%) in RPBE. RPBE has no dispersion term, so can put a state that dispersion binds, as it does a large adsorbed molecule, far too high. The methods' agreement is therefore also counted without it."}], "members": [{"member": "H", "note": "Its radical was aimed by rule, with no wider search.", "r²SCAN+rVV10": 0.2, "CCSD(T) on a cluster": 0.51, "HSE06-D3(BJ)": 0.36, "rev-vdW-DF2": 0.13, "RPBE": 0.3, "ωB97M-V": 0.5}, {"member": "NH₂", "note": "Its own record lists a doubt. Its radical was aimed by rule, with no wider search. It takes a hydrogen bond from an OH neither at the path's start nor at its top saddle.", "CCSD(T) on a cluster": 0.41, "rev-vdW-DF2": 0.02, "RPBE": 0.26, "ωB97M-V": 0.39}, {"member": "O", "note": "No path was found."}, {"member": "OH", "note": "A path with no barrier was found."}]}, {"quantity": "the adsorption energy, in eV", "methods_and_checks": ["Plane-wave PAW DFT on slabs in the DFT code, with no zero-point terms. A learned potential proposed the structures, r²SCAN+rVV10 converged them, and any other method is a single point on those. This sort of step hasn't been checked against measurements. Where 17 of our saddles' energies from the gas were set against experiments, mostly for small molecules on silicon and metals, r²SCAN+rVV10 was off by 0.38 eV on average (70% of their mean size), and too low in 16. On the same structures the error was 0.30 eV (55%) in rev-vdW-DF2, 0.28 eV (51%) in RPBE. RPBE has no dispersion term, so can put a state that dispersion binds, as it does a large adsorbed molecule, far too high. The methods' agreement is therefore also counted without it. A value “on a cluster” is a hybrid's on the slab, corrected to the named method on a cluster that is cut from it, and so isn't independent of that hybrid's."], "members": [{"member": "H", "note": "Its radical was aimed by rule, with no wider search.", "r²SCAN+rVV10": -0.1, "CCSD(T) on a cluster": 0.0, "HSE06-D3(BJ)": -0.05, "rev-vdW-DF2": -0.09, "RPBE": 0.08, "ωB97M-V": 0.02}, {"member": "NH₂", "note": "Its own record lists a doubt. Its radical was aimed by rule, with no wider search. It takes a hydrogen bond from an OH neither at the path's start nor at its top saddle.", "CCSD(T) on a cluster": -0.21, "rev-vdW-DF2": -0.2, "RPBE": -0.03, "ωB97M-V": -0.21}]}, {"quantity": "the reaction energy, in eV", "methods_and_checks": [{"for": ["H", "NH₂", "OH"], "about": "Plane-wave PAW DFT on slabs in the DFT code, with no zero-point terms. A learned potential proposed the structures, r²SCAN+rVV10 converged them, and any other method is a single point on those. This sort of step hasn't been checked against measurements. Where 17 of our saddles' energies from the gas were set against experiments, mostly for small molecules on silicon and metals, r²SCAN+rVV10 was off by 0.38 eV on average (70% of their mean size), and too low in 16. On the same structures the error was 0.30 eV (55%) in rev-vdW-DF2, 0.28 eV (51%) in RPBE. RPBE has no dispersion term, so can put a state that dispersion binds, as it does a large adsorbed molecule, far too high. The methods' agreement is therefore also counted without it. A value “on a cluster” is a hybrid's on the slab, corrected to the named method on a cluster that is cut from it, and so isn't independent of that hybrid's."}, {"for": ["O"], "about": "Plane-wave PAW DFT on slabs in the DFT code, with no zero-point terms. A learned potential proposed the structures, r²SCAN+rVV10 converged them, and any other method is a single point on those. This sort of step hasn't been checked against measurements. Where 17 of our saddles' energies from the gas were set against experiments, mostly for small molecules on silicon and metals, r²SCAN+rVV10 was off by 0.38 eV on average (70% of their mean size), and too low in 16. On the same structures the error was 0.30 eV (55%) in rev-vdW-DF2, 0.28 eV (51%) in RPBE. RPBE has no dispersion term, so can put a state that dispersion binds, as it does a large adsorbed molecule, far too high. The methods' agreement is therefore also counted without it."}], "members": [{"member": "H", "note": "Its radical was aimed by rule, with no wider search.", "CCSD(T) on a cluster": -0.04, "HSE06-D3(BJ)": 0.05, "rev-vdW-DF2": -0.16, "RPBE": -0.13, "ωB97M-V": 0.02}, {"member": "NH₂", "note": "Its own record lists a doubt. Its radical was aimed by rule, with no wider search. It takes a hydrogen bond from an OH neither at the path's start nor at its top saddle.", "r²SCAN+rVV10": -0.29, "CCSD(T) on a cluster": -0.27, "HSE06-D3(BJ)": -0.28, "rev-vdW-DF2": -0.32, "RPBE": -0.31, "ωB97M-V": -0.27}, {"member": "O", "r²SCAN+rVV10": -0.19, "HSE06-D3(BJ)": -0.01, "rev-vdW-DF2": -0.14, "RPBE": -0.17, "ωB97M-V": 0.06}, {"member": "OH", "note": "Its radical was aimed by rule, with no wider search.", "r²SCAN+rVV10": -0.75, "CCSD(T) on a cluster": -0.72, "HSE06-D3(BJ)": -0.7, "rev-vdW-DF2": -0.82, "RPBE": -0.77, "ωB97M-V": -0.67}]}]}